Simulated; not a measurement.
{"formula": "ScMo", "space_group": "Imma", "property": "optical response and colour of a metal", "method": {"name": "r²SCAN", "program": "dft", "known_error": "In our tests on 21 metals, its reflectance near 633 nm missed the measured one by 4 percentage points in the median, but by 19 to 28 in copper, TiN and AuAl₂, and in an earlier test by 38 in VN."}, "notes": ["The spectrum is that of independent particles, without local fields or spin–orbit coupling. The free electrons' damping isn't calculated, but taken as 0.1 eV. The transitions between bands are smeared by 0.1 eV, and their lifetimes, which would smooth peaks and dips, are left out.", "A reflectance is a flat surface's at normal incidence, and the colour is that of its mirror reflection in daylight. They and ε are means over polarisations. The film is free-standing and has that mean ε, and the sunlight is AM1.5G. The sphere is far smaller than the wavelength, and a value for a range is a mean over photon energy. The dip is the lowest clear local minimum from 390 to 750 nm, and its place is only rough.", "The lowest plasmon is taken as the first energy at which ε₁ rises through zero with an ε₂ under 2, or under 5 if that zero is sharp. The strongest peak of energy loss can lie far higher. Over 8 eV ε₁ often grazes zero, so the plasmon can be many eV wide, and another zero could have counted. Its energy hasn't been tested against measurement."], "caution": "The crystal's structure or ground state is in some doubt; see the notes after the results.", "values": {"unscreened_plasma_energy_of_free_electrons_eV": 4.06, "least_unscreened_plasma_energy_over_polarisations_eV": 2.69, "polarisation_of_plasmon_and_onset": "along a", "lowest_plasmon_eV": 9.6, "interband_onset_eV": null, "reflectance_percent": {"450 nm": 56, "550 nm": 52, "633 nm": 52, "650 nm": 52}, "permittivity_at_633_nm": {"ε1": 8.2, "ε2": 24}, "dip_in_reflectance": {"wavelength_nm": 660, "reflectance_percent": 52}, "interband_ε2": {"0.5 eV": 34, "0.75 eV": 26, "1 eV": 28, "1.25 eV": 27, "1.5 eV": 26, "2 eV": 24, "3 eV": 21, "5 eV": 11}, "colour_CIELAB": {"L*": 77, "a*": 1, "b*": -3, "C*": 3}, "sunlight_absorbed_by_an_opaque_piece_percent": 44, "daylight_through_a_10_nm_film_percent": 18, "width_of_hyperbolic_range_eV": 0.0, "absorption_of_a_small_sphere_in_water_um2_per_um3": {"400 to 700 nm": 11, "700 to 1350 nm": 4.5}, "mean_interband_ε2_from_800_to_2500_nm": 27}, "structure": {"cell": {"a": 3.327, "b": 4.845, "c": 9.515}, "sites": [["Sc", "4e", 0, 0.25, 0.1108], ["Mo", "4e", 0, 0.25, 0.6559]], "relaxed_in": "r²SCAN", "starting_structure": "a calculated one from the Alexandria database"}, "ground_state": {"method": "r²SCAN", "program": "dft", "energy_above_hull_meV_per_atom": 67, "magnetic_order": "none"}, "notes_on_the_results": {"notes": ["The free electrons' plasma energy is 4.06 eV (4.9 along a, 4.3 along b and 2.7 along c). The plasmon is given for light polarised along a, where the crystal conducts best. That polarisation's ε₁ first rises through zero at 1.11 eV, but with an ε₂ of 35 that is too damped to count as a plasmon. The lowest zero that is sharp, or has little loss, is the plasmon at 9.60 eV.", "Up to 8 eV, the mean ε₂ of the transitions between bands has a local peak of 3.3 at 7.6 eV. For light polarised along a, the ε₂ of the transitions between bands is already over 1 at 0.3 eV, the lowest energy that is looked at, so no onset is given. A clear window, in which it stays under 1 just above the plasmon, is looked for only where the plasmon lies under 5 eV.", "At 633 nm, by axis, ε is 3.7 + 15i along a, 6.7 + 26i along b and 14 + 30i along c. Depending on the polarisation, it reflects 45% along a, 54% along b and 56% along c, a contrast of 10 points by the unrounded values.", "The absorption of a small sphere of it in water has no strong, clear peak between 0.5 and 5 eV, but rises to 45 μm² per μm³ by 5 eV. The sphere's plasmon needs ε₁ near −3.5 and a small ε₂.", "From 2.54 eV to 3.31 eV, ε₁ is negative for one polarisation and positive for another, and that is the widest of several such stretches. But to count as hyperbolic it has to be larger in size than ε₂ in both, and no such range is 0.05 eV wide. Within that stretch it comes nearest at 2.80 eV, where ε is 9.5 + 22i along a, −4.4 + 17i along b and −1.7 + 26i along c.", "The remaining notes are on the crystal's structure and ground state.", "Another structure of this formula, one from Alexandria in space group P4/nmm, lies 48 meV per atom below the crystal."]}, "run_times": {"this_property": ["r²SCAN single point with independent-particle optics (4 atoms, 960 k-points, 480-point k-mesh for the optics, 69 bands, k·p interpolation between the k-points): 54 s on 4 vCPUs (AMD EPYC)."]}}